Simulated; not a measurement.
{"formula": "Pd3GeSe", "space_group": "Pmc2_1", "property": "relaxed structure and formation energy", "method": {"name": "r²SCAN", "program": "dft", "known_error": "On compounds other than oxides and halides in our tests, it missed measured formation enthalpies by 0.06 eV per atom and volumes by 1.6% on average. Its competing phases and elements may have used any of our builds. Put on one zero, their energies agreed within 0.13 meV per atom in nine of ten, but about one magnetic run in fifty ended in another state."}, "notes": ["A learned potential took the relaxation's first steps, and DFT finished it. No distortion of lower symmetry was looked for, except any that an order of spins or orbitals brings, so the crystal may be unstable against one.", "The hull is built from a list of measured and predicted phases of these elements, in the same method. Most of those were relaxed by a learned potential and then loosely by DFT, which in a few left the potential's cell as it was.", "In our tests the cohesive energies of 22 transition metals missed by 0.4 eV per atom on average, and a compound carries its elements' errors in proportion.", "The states at the Fermi level are averaged over about 0.1 eV.", "A label such as Pd1 counts that element's sites, in the structure's order.", "Our list of phases has no other structure of this formula, so none was compared."], "values": {"formation_energy_eV_per_atom": -0.349, "energy_above_hull_meV_per_atom": 120, "cohesive_energy_eV_per_atom": 4.09, "band_gap_eV": 0.0, "states_at_fermi_level_per_eV_per_atom": 0.5, "unenhanced_sommerfeld_coefficient_mJ_per_K2_per_mol_of_atoms": 1.17, "density_g_per_cm3": 8.58, "volume_Å3_per_atom": 18.23, "magnetic_order": "none", "dimensions_of_bonding": 3, "is_polar": true, "nearest_neighbours_Å": {"Pd–Ge": 2.42, "Pd–Se": 2.51}, "neighbours": {"Pd1": "1 Se at 2.54 Å, 4 Ge (2 at 2.57 and 2 at 3.00 Å) and 6 Pd at 2.90 to 2.95 Å", "Pd2": "2 Ge at 2.44 Å, 2 Se at 2.51 and 2.52 Å and 4 Pd (2 at 2.81, 1 at 2.90 and 1 at 2.92 Å)", "Pd3": "2 Ge at 2.42 and 2.59 Å, 2 Se at 2.54 Å and 6 Pd (2 at 2.81, 2 at 2.94 and 2 at 2.95 Å)", "Ge": "8 Pd (6 at 2.42 to 2.59 and 2 at 3.00 Å)", "Se": "5 Pd (1 at 2.51, 1 at 2.52 and 3 at 2.54 Å)"}, "shortest_distances_of_other_pairs_Å": {"Ge–Ge": 3.77}, "lowest_mixture_of_other_formulas": [{"formula": "Pd2Ge", "space_group": "P-62m", "share_of_atoms": 0.6, "formation_energy_eV_per_atom": -0.522, "structure_is_from": "the Materials Project"}, {"formula": "PdSe", "space_group": "P4_2/m", "share_of_atoms": 0.4, "formation_energy_eV_per_atom": -0.389, "structure_is_from": "the Materials Project"}], "energy_above_that_mixture_meV_per_atom": 120}, "structure": {"cell": {"a": 3.953, "b": 7.393, "c": 6.238}, "sites": [["Pd", "2a", 0, 0.0814, 0], ["Pd", "2a", 0, 0.3016, 0.3843], ["Pd", "2b", 0.5, 0.1761, 0.6672], ["Ge", "2b", 0.5, 0.1428, 0.2537], ["Se", "2a", 0, 0.3701, 0.7786]], "relaxed_in": "r²SCAN", "before_relaxation": {"source": "a calculated one from the Alexandria database", "space_group": "Pmc2_1", "cell": {"a": 4.007, "b": 7.458, "c": 6.239}, "sites": [["Pd", "2a", 0, 0.0769, 0], ["Pd", "2a", 0, 0.3032, 0.3843], ["Pd", "2b", 0.5, 0.1793, 0.6707], ["Ge", "2b", 0.5, 0.1429, 0.2536], ["Se", "2a", 0, 0.3687, 0.7824]]}}, "notes_on_the_results": {"notes": ["The formation energy is relative to fcc Pd (ferromagnetic in r²SCAN, unlike the real metal; the moments lower that metal by about 10 meV per Pd atom), diamond Ge and trigonal Se.", "No lower state came from starting with parallel spins."]}, "run_times": {"relaxation_and_ground_state": ["The learned potential PET-MAD, first guess at the structure, which DFT may not use (10 atoms): 16 s on 4 vCPUs (AMD EPYC).", "r²SCAN single point, 5 runs (10 atoms): from 27 s (200 k-points, light settings) to 65 s (480 k-points) on 4 vCPUs (Intel Xeon), summing to 3.9 min.", "r²SCAN relaxation, 2 runs (10 atoms): 15 s (224 k-points, 5 steps) and 16 s (480 k-points, 4 steps) on 16 vCPUs.", "r²SCAN single point with band energies (10 atoms, 240 k-points, bands at 238 k-points): 16 s on 16 vCPUs (AMD EPYC).", "Together these used 29 vCPU-minutes."]}}